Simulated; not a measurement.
{"material": "amorphous SiO₂/largely crystalline HfO₂ with an oxide layer of 50% Mo and 50% Y", "family": "dipole layers between amorphous silica and largely crystalline hafnia", "design": {"dopant": "Y", "codopant": "Mo", "share": 50}, "added_cations_1e14_per_cm2": {"Mo": 3.63, "Y": 3.63}, "method": "Learned potentials made this structure. NEP89 quenched the two films, and PET-MAD relaxed them, and then, with every mass set to 25 u, melted the middle of the stack at 5000 K, held it at 3200 K for 4.5 ps, cooled it to 1400 K in 9 ps and then to 100 K, and relaxed it. r²SCAN at 500 eV (PAW, Γ point, dipole correction) then relaxed it for up to 12 steps, towards 0.12 eV/Å. Atoms tagged 0 stayed where the potentials put them, and those tagged 2 moved as one body. The undoped stacks' and crystalline oxides' values were calculated beforehand in the DFT code, with the same PAW files. A threshold shift is the vacuum step of a blank, which is the same stack with a layer of HfO₂, less this stack's.", "check_against_measurements": "This method missed its check: for six elements, differences between mean shifts were 0.32 V off, where 0.25 was allowed and predicting no change gives 0.44. That supports a large change's direction, and not its size. The other quantities are unchecked. No measured shift was compared for Mo. Measured with Y alone, in other stacks: −0.14 V for 0.1 nm of its oxide, and −0.22 V for 0.7 nm (Zheng et al., IEEE Transactions on Electron Devices, 2022).", "limits": "There is no silicon channel, gate metal or fixed charge, and the layer was put at the interface by hand. The potentials have no explicit long-range electrostatics. PET-MAD's energies favour large dipoles more than r²SCAN's do, so it probably exaggerates differences between layers. The slab's free faces can set its gap. The melt's height is fixed by an assumed volume for each oxide, which the added thickness mostly repeats.", "note": "This is one small glass. Its step scatters from glass to glass by 0.6 to 1.2 V, depending on the layer, so only the mean of many is a prediction. A state's shares are as the DFT code divides it among the atoms, and another division would give other shares.", "zero_of_the_shifts": "The blank only adds HfO₂ to HfO₂, which should shift nothing, yet its vacuum step lies 0.26 ± 0.05 V from that of the stack with no layer, for an unknown cause. So the zero of these shifts is unsure by about that much, and those from the blank were mostly more negative than the measured ones. This layer's mean shift is negative from the blank and positive from the stack with no layer, so the calculation doesn't show which way it moves a threshold.", "threshold_shift_of_all_cells_V": {"mean": -0.226, "standard_error": 0.074, "cells": 128, "mean_from_the_stack_with_no_layer": 0.039}, "r2SCAN": {"vacuum_step_hafnia_less_silica_eV": -2.02, "slab_gap_eV": 1.854, "highest_filled_state_shares": {"Si": 0.01, "O": 0.93, "Hf": 0.04, "Mo": 0.0, "Y": 0.02}, "lowest_empty_state_shares": {"Si": 0.0, "O": 0.37, "Hf": 0.04, "Mo": 0.58, "Y": 0.0}, "threshold_shift_V": 0.476, "largest_force_left_eV_per_angstrom": 0.094, "dopants": {"Mo": {"effective_coordination_number": 4.52, "oxygen_bond_angstrom": 1.83, "share_of_its_oxygens_on_Si": 0.0, "share_of_its_oxygens_on_Hf": 0.7}, "Y": {"effective_coordination_number": 5.67, "oxygen_bond_angstrom": 2.279, "share_of_its_oxygens_on_Si": 0.18, "share_of_its_oxygens_on_Hf": 0.59}}, "Si_O_Si_bridges": 46, "oxygens_on_one_Si": 4, "O_O_bonds": 0}, "structure_from_the_learned_potentials": {"cell_angstrom": [10.5, 10.5, 30.0], "elements": "Si O Si Si Si O O O O Si O O Si O O O O O Si O O Si O O Si Si O Si O Si O O O O Si O O Si O Si O O O Si Si O Si Si Si O Si O O O Si O O O O O O O O Si O O O O O Si O O Hf O Hf O O O O O O Hf O O O Hf Hf O Hf O O Hf Hf Hf O O Hf O Hf O O Hf Hf Hf O Hf O O O Hf O O Hf Hf Hf O O O O O O Hf O O Hf O O O O O O O O O O Hf O O Hf Hf O O O O O O Mo O Y Y O O O O O Y O O O O Mo Y O O O O O Mo Mo O", "tags": "00001001110001000001110011011001110110111000011011000011100110111100100022121212221221212222211121112112212222112212212112211122222111111211111111111111111111111111111111", "positions_angstrom": [[8.664, 9.329, 6.28], [10.185, 8.838, 6.219], [7.684, 6.596, 6.133], [7.259, 2.282, 8.558], [8.907, 8.561, 11.18], [2.057, 10.131, 6.201], [5.978, 1.662, 7.765], [2.6, 5.645, 11.359], [4.248, 7.616, 11.989], [2.822, 2.37, 9.145], [9.453, 3.037, 5.286], [3.985, 9.291, 7.676], [4.941, 5.082, 6.306], [10.27, 0.259, 9.514], [10.035, 4.465, 7.535], [1.264, 8.725, 8.264], [8.048, 9.364, 7.8], [1.68, 3.224, 8.332], [7.469, 8.053, 8.599], [2.73, 3.532, 14.707], [3.538, 7.34, 9.498], [2.401, 0.486, 11.578], [6.226, 5.941, 5.79], [8.746, 0.332, 5.669], [5.251, 4.421, 9.266], [3.865, 6.51, 10.87], [8.416, 2.32, 7.443], [9.153, 0.88, 10.568], [4.14, 3.258, 9.355], [5.539, 1.998, 6.219], [4.389, 0.881, 5.949], [0.194, 6.044, 12.349], [10.317, 8.292, 10.431], [7.852, 1.424, 9.782], [3.386, 0.126, 6.99], [2.534, 1.794, 10.621], [0.49, 4.95, 9.971], [2.026, 5.938, 6.153], [8.689, 10.124, 11.49], [4.789, 9.19, 11.903], [6.722, 3.712, 9.155], [6.88, 1.986, 5.296], [7.811, 8.13, 5.531], [4.512, 8.522, 8.977], [0.859, 4.606, 8.449], [9.708, 2.017, 11.561], [0.332, 2.297, 12.733], [1.22, 8.806, 6.643], [1.114, 5.042, 11.471], [5.072, 5.448, 10.511], [9.922, 4.499, 5.906], [8.8, 5.603, 5.51], [1.813, 5.718, 7.754], [5.887, 7.891, 8.458], [9.264, 6.274, 13.016], [1.132, 3.618, 12.199], [6.023, 9.296, 12.9], [4.932, 5.23, 7.909], [3.539, 5.602, 5.687], [1.929, 9.765, 10.609], [1.331, 0.984, 12.695], [0.9, 5.006, 5.39], [4.934, 9.448, 10.266], [0.706, 9.399, 9.638], [7.795, 7.999, 10.164], [8.81, 7.829, 12.633], [4.967, 3.49, 5.995], [1.839, 7.519, 5.9], [9.089, 6.157, 14.615], [8.409, 1.913, 5.872], [7.998, 6.759, 7.747], [3.024, 1.074, 8.234], [6.218, 5.264, 23.188], [7.33, 3.514, 22.898], [7.184, 1.729, 19.435], [10.052, 0.011, 22.7], [8.047, 5.277, 12.561], [7.661, 1.765, 24.712], [6.142, 9.006, 16.484], [4.852, 1.761, 24.664], [10.05, 3.507, 22.696], [3.554, 0.011, 24.287], [0.709, 1.762, 21.072], [2.082, 0.01, 22.895], [7.332, 0.016, 22.898], [9.815, 9.661, 17.511], [0.967, 1.761, 23.177], [8.454, 5.929, 20.155], [0.968, 8.761, 23.18], [2.41, 8.762, 24.71], [2.409, 1.764, 24.703], [8.806, 3.511, 24.285], [0.968, 5.26, 23.178], [1.98, 1.689, 19.024], [3.427, 5.25, 20.796], [3.194, 3.478, 18.998], [6.219, 8.765, 23.186], [9.183, 8.081, 18.68], [10.117, 7.261, 20.472], [9.002, 9.274, 15.869], [4.802, 0.014, 22.704], [4.458, 10.372, 20.608], [1.94, 5.099, 18.964], [8.806, 0.013, 24.287], [7.663, 5.262, 24.714], [4.446, 3.451, 20.567], [10.104, 1.762, 24.656], [4.853, 5.262, 24.663], [2.081, 7.011, 22.896], [6.216, 1.764, 23.187], [8.389, 10.495, 18.956], [1.22, 8.86, 17.432], [3.555, 7.01, 24.288], [3.552, 3.511, 24.287], [9.868, 0.015, 20.642], [10.049, 7.01, 22.696], [4.852, 8.761, 24.66], [0.662, 8.884, 21.088], [2.409, 5.261, 24.709], [9.701, 1.376, 16.691], [8.663, 1.712, 20.823], [8.808, 7.011, 24.288], [7.662, 8.767, 24.714], [3.42, 1.6, 20.62], [4.596, 6.861, 20.55], [0.477, 5.237, 20.835], [4.801, 7.012, 22.703], [10.104, 5.259, 24.653], [4.801, 3.511, 22.705], [2.081, 3.513, 22.892], [10.104, 8.756, 24.656], [5.926, 1.701, 21.036], [8.601, 8.796, 21.01], [3.195, 10.288, 18.774], [8.369, 3.554, 19.239], [7.316, 8.79, 19.523], [2.197, 1.71, 17.097], [7.33, 7.015, 22.904], [9.991, 3.36, 20.584], [7.317, 5.093, 14.392], [3.682, 8.51, 17.013], [0.447, 0.298, 18.977], [5.849, 10.444, 19.112], [6.001, 5.219, 20.927], [7.59, 0.791, 14.618], [6.379, 6.702, 14.972], [2.597, 8.417, 18.462], [3.691, 10.36, 12.326], [5.353, 6.931, 16.9], [4.843, 0.079, 17.04], [6.971, 1.506, 17.274], [10.305, 2.558, 14.226], [7.966, 3.534, 15.591], [5.936, 3.462, 19.134], [3.582, 6.65, 18.598], [7.324, 8.768, 14.551], [4.671, 4.735, 16.431], [1.293, 7.138, 19.247], [1.476, 4.981, 17.126], [6.139, 7.098, 19.103], [4.406, 3.506, 15.2], [0.961, 3.135, 16.088], [0.64, 3.303, 18.97], [5.565, 3.98, 13.92], [5.892, 8.758, 21.08], [7.179, 5.458, 17.594], [3.414, 8.534, 20.356], [7.176, 5.041, 19.266], [8.136, 1.781, 15.908], [4.818, 1.864, 15.723]]}, "structure_after_r2SCAN": {"cell_angstrom": [10.5, 10.5, 30.0], "elements": "Si O Si Si Si O O O O Si O O Si O O O O O Si O O Si O O Si Si O Si O Si O O O O Si O O Si O Si O O O Si Si O Si Si Si O Si O O O Si O O O O O O O O Si O O O O O Si O O Hf O Hf O O O O O O Hf O O O Hf Hf O Hf O O Hf Hf Hf O O Hf O Hf O O Hf Hf Hf O Hf O O O Hf O O Hf Hf Hf O O O O O O Hf O O Hf O O O O O O O O O O Hf O O Hf Hf O O O O O O Mo O Y Y O O O O O Y O O O O Mo Y O O O O O Mo Mo O", "tags": "00001001110001000001110011011001110110111000011011000011100110111100100022121212221221212222211121112112212222112212212112211122222111111211111111111111111111111111111111", "positions_angstrom": [[8.664, 9.329, 6.28], [10.185, 8.838, 6.219], [7.684, 6.596, 6.133], [7.259, 2.282, 8.558], [8.941, 8.541, 11.114], [2.057, 10.131, 6.201], [5.978, 1.662, 7.765], [2.626, 5.573, 11.334], [4.188, 7.594, 11.989], [2.83, 2.373, 9.139], [9.453, 3.037, 5.286], [3.985, 9.291, 7.676], [4.941, 5.082, 6.306], [10.256, 0.219, 9.445], [10.035, 4.465, 7.535], [1.264, 8.725, 8.264], [8.048, 9.364, 7.8], [1.68, 3.224, 8.332], [7.469, 8.053, 8.599], [2.674, 3.332, 14.336], [3.533, 7.335, 9.492], [2.392, 0.476, 11.563], [6.226, 5.941, 5.79], [8.746, 0.332, 5.669], [5.262, 4.42, 9.259], [3.86, 6.49, 10.851], [8.416, 2.32, 7.443], [9.126, 0.83, 10.475], [4.14, 3.268, 9.356], [5.539, 1.998, 6.219], [4.389, 0.881, 5.949], [0.278, 6.029, 12.402], [10.344, 8.256, 10.387], [7.793, 1.341, 9.744], [3.386, 0.126, 6.99], [2.564, 1.791, 10.626], [0.48, 4.965, 9.97], [2.026, 5.938, 6.153], [8.734, 10.094, 11.455], [4.747, 9.159, 11.915], [6.733, 3.706, 9.171], [6.88, 1.986, 5.296], [7.811, 8.13, 5.531], [4.512, 8.522, 8.977], [0.859, 4.606, 8.449], [9.683, 2.022, 11.388], [0.253, 2.252, 12.589], [1.22, 8.806, 6.643], [1.124, 5.022, 11.456], [5.094, 5.457, 10.507], [9.922, 4.499, 5.906], [8.8, 5.603, 5.51], [1.813, 5.718, 7.754], [5.887, 7.891, 8.458], [9.268, 6.194, 12.887], [1.068, 3.588, 12.165], [5.98, 9.231, 12.923], [4.932, 5.23, 7.909], [3.539, 5.602, 5.687], [1.927, 9.765, 10.59], [1.265, 0.961, 12.632], [0.9, 5.006, 5.39], [4.912, 9.43, 10.288], [0.715, 9.39, 9.616], [7.788, 7.992, 10.156], [8.833, 7.754, 12.519], [4.967, 3.49, 5.995], [1.839, 7.519, 5.9], [8.826, 6.106, 14.43], [8.409, 1.913, 5.872], [7.998, 6.759, 7.747], [3.024, 1.074, 8.234], [6.244, 5.092, 22.59], [7.356, 3.342, 22.3], [7.256, 1.573, 18.816], [10.077, -0.161, 22.102], [8.176, 5.173, 12.226], [7.687, 1.592, 24.114], [6.547, 8.643, 16.528], [4.878, 1.589, 24.066], [10.076, 3.334, 22.098], [3.58, -0.161, 23.689], [0.748, 1.626, 20.474], [2.108, -0.162, 22.297], [7.358, -0.156, 22.3], [9.94, 9.545, 16.923], [0.992, 1.589, 22.579], [8.531, 5.672, 19.611], [0.994, 8.589, 22.582], [2.436, 8.59, 24.111], [2.435, 1.592, 24.105], [8.832, 3.339, 23.687], [0.994, 5.088, 22.58], [2.033, 1.487, 18.524], [3.48, 5.086, 20.251], [3.216, 3.309, 18.482], [6.245, 8.593, 22.588], [9.263, 7.914, 18.015], [10.122, 7.126, 19.833], [9.258, 9.164, 15.23], [4.828, -0.158, 22.106], [4.528, 10.204, 20.017], [1.988, 4.953, 18.481], [8.831, -0.159, 23.689], [7.689, 5.09, 24.116], [4.51, 3.273, 19.996], [10.13, 1.59, 24.058], [4.878, 5.09, 24.064], [2.106, 6.839, 22.298], [6.242, 1.592, 22.589], [8.452, 10.339, 18.348], [1.351, 8.725, 16.801], [3.581, 6.838, 23.69], [3.578, 3.339, 23.689], [9.848, -0.188, 20.058], [10.075, 6.838, 22.098], [4.878, 8.589, 24.061], [0.671, 8.703, 20.515], [2.435, 5.089, 24.11], [9.725, 1.225, 16.298], [8.706, 1.543, 20.231], [8.834, 6.839, 23.69], [7.688, 8.595, 24.115], [3.477, 1.421, 20.086], [4.634, 6.701, 19.999], [0.543, 5.058, 20.226], [4.827, 6.839, 22.105], [10.13, 5.087, 24.055], [4.827, 3.339, 22.106], [2.107, 3.341, 22.293], [10.13, 8.584, 24.058], [5.984, 1.562, 20.439], [8.608, 8.589, 20.284], [3.302, 10.136, 18.172], [8.422, 3.369, 18.614], [7.296, 8.615, 18.702], [2.214, 1.56, 16.604], [7.356, 6.843, 22.305], [10.017, 3.198, 19.971], [7.133, 4.915, 13.885], [3.858, 8.33, 16.481], [0.553, 0.045, 18.478], [5.91, 10.348, 18.533], [6.043, 5.01, 20.376], [7.711, 0.602, 14.112], [6.191, 6.527, 14.474], [2.66, 8.26, 17.888], [3.655, 10.335, 12.351], [5.327, 6.607, 16.447], [5.003, -0.182, 16.487], [7.044, 1.334, 16.665], [10.071, 2.449, 14.038], [7.798, 3.398, 15.054], [5.985, 3.328, 18.532], [3.619, 6.475, 18.061], [7.47, 8.448, 14.319], [4.72, 4.419, 15.982], [1.36, 7.021, 18.669], [1.539, 4.923, 16.641], [6.19, 6.784, 18.606], [4.364, 3.232, 14.728], [0.929, 3.038, 15.829], [0.658, 3.11, 18.338], [5.429, 3.782, 13.384], [5.937, 8.594, 20.428], [7.237, 5.279, 17.03], [3.446, 8.38, 19.78], [7.209, 4.863, 18.708], [8.258, 1.671, 15.317], [4.792, 1.569, 15.168]]}, "run_times": ["melt and quench of 2 cells with the learned potential PET-MAD, 64 runs (170 atoms): 2,051 to 5,493 s each on 4 vCPUs (AMD EPYC, Intel Xeon).", "r²SCAN relaxation, 128 runs (170 atoms): 131 to 1,350 s each on 16 vCPUs (AMD EPYC, Intel Xeon).", "HSE06 single point, 4 runs (170 atoms): 487 to 845 s each on 16 vCPUs (AMD EPYC, Intel Xeon)."]}